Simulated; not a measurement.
{"formula": "BaGeSe3", "space_group": "Cmce", "property": "spin–orbit splittings at the band edges", "method": {"name": "r²SCAN with spin–orbit coupling", "program": "dft", "known_error": "In our tests on 11 semiconductors with no atom heavier than tellurium, r²SCAN's split-off energies were typically 5% under the measured ones (in Carrier and Wei, arXiv:cond-mat/0403409), while its gaps are usually too narrow, and its spin splittings have had only one test against measurement (Sakano et al., arXiv:1205.3005)."}, "notes": ["The bands, and so the gap, were made self-consistent with spin–orbit coupling, with no atom moved.", "The crystal has an inversion, which with time reversal keeps every level twofold, so no band's spins are split.", "Coordinates of k are in the reciprocal axes of the conventional cell.", "The remaining notes are on the crystal's structure and ground state.", "The gap in r²SCAN+rVV10 is typically 20 to 30% too narrow, by our tests."], "structure": {"cell": {"a": 14.535, "b": 12.533, "c": 6.343}, "sites": [["Ba", "8e", 0.25, 0.118, 0.25], ["Ge", "8f", 0, 0.0879, 0.6705], ["Se", "8f", 0, 0.1037, 0.2918], ["Se", "16g", 0.1475, 0.1366, 0.7753]], "relaxed_in": "r²SCAN+rVV10", "starting_structure": "a calculated one from the Alexandria database"}, "values": {"r²SCAN_gap_without_the_coupling_eV": 1.22, "r²SCAN_gap_with_the_coupling_eV": 1.21, "valence_top_at": "near k = (0, 0.83, 0)", "conduction_bottom_at": "Γ", "valence_spin_splitting_meV": 0, "valence_spin_splitting_coefficient_α_eV_Å": 0, "conduction_spin_splitting_meV": 0, "conduction_spin_splitting_coefficient_α_eV_Å": 0}, "ground_state": {"method": "r²SCAN+rVV10", "program": "dft", "energy_above_hull_meV_per_atom": 45, "magnetic_order": "none"}, "notes_on_the_results": {"notes": ["Without the coupling, neither edge is a threefold level that lies clear of the other bands, so no split-off energy is given.", "The remaining notes are on the crystal's structure and ground state.", "The crystal lies 45 meV per atom above another structure of this formula, one built by analogy with a form of BaGeS₃, in space group P2_1/c."]}, "run_times": {"this_property": ["r²SCAN single point, 2 runs (20 atoms): 31 s (16 k-points) and 2.4 min (72 k-points) on 4 vCPUs.", "r²SCAN single point with band energies, 3 runs (20 atoms, 16 k-points): from 29 s (bands at 7 k-points) to 65 s (bands at 49 k-points) on 4 vCPUs (Intel Xeon), summing to 2.4 min.", "r²SCAN+SOC single point with band energies (20 atoms, 16 k-points, with a search for the band edges over many further k-points): 42 s on 16 vCPUs (Intel Xeon).", "Together these used 32 vCPU-minutes."]}}